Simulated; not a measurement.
{"formula": "LiBaF3", "space_group": "Pm-3m", "property": "the electronic and static permittivities, Born charges and optical vibrations at Γ", "method": {"name": "the dielectric response, starting from the crystal as relaxed in r²SCAN", "program": "our DFT code", "run_in": "r²SCAN", "as_run": ["Our DFT code calculated the response to a field and the vibrations at Γ by perturbation theory in r²SCAN, for the relaxed crystal."], "by_quantity": ["birefringence: r²SCAN, of the electrons alone, at long wavelengths; in size", "refractive index: r²SCAN, of the electrons alone, at long wavelengths"], "in_general": "Perturbation theory gives the electronic permittivity and, except in most magnets, the Born charges. Where it can't take the ground state's functional, another stands in. Harmonic vibrations give the ions' part. Against measurements, r²SCAN's electronic permittivity was typically 5% off (HSE06's 2%), at worst 31% high or 66% low, and the top frequency 3%. Across 120 crystals, r²SCAN's static permittivity was typically 4% off below 20, and 21% above. Our DFT code gives the electrons' response and force constants. A repeat uses VASP. Our own scripts take slopes where runs give only forces or Berry phases, impose symmetry and sum rules, find the modes, and apply Gonze and Lee's formulas."}, "notes": ["Our DFT code calculated the response to a field and the vibrations at Γ by perturbation theory in r²SCAN, for the relaxed crystal."], "values": {"electronic_permittivity": 2.5, "static_permittivity": 13.0, "refractive_index": 1.582, "birefringence": 0, "lowest_optical_vibration_at_Γ_in_cm⁻¹": 138, "highest_vibration_at_Γ_without_the_longitudinal_shift_in_cm⁻¹": 379, "highest_vibration_at_Γ_with_the_longitudinal_shift_in_cm⁻¹": 501}, "structure": {"cell": {"a": 3.982}, "sites": [["Li", "1a", 0, 0, 0], ["Ba", "1b", 0.5, 0.5, 0.5], ["F", "3d", 0.5, 0, 0]], "relaxed_in": "r²SCAN", "starting_structure": "a calculated one from the Materials Project"}, "notes_on_the_results": {"notes": ["Electronic permittivity ε∞, with the ions held: 2.50. Well below the gap and above the vibrations, the mean gives a refractive index of 1.582.", "Born charges in e, as means over directions: Li +1.05, Ba +2.73, F −1.26 (principal values −1.37, −1.37 and −1.03).", "Static permittivity, with the ions free and the cell held: 13.0. Of the 10.5 that the ions add to the mean, 9.19 comes from the vibration at 138 cm⁻¹ (kinetic energy 66% F and 31% Ba) and 1.26 from that at 379 cm⁻¹ (94% Li). The polar vibrations' mean frequency, weighted by what each adds and taken over inverse squares, is 146 cm⁻¹.", "Optical vibrations at Γ, without the longitudinal shift, in cm⁻¹: 138* (×3), 195 (×3), 324* (×3), 379* (×3). Those marked * are infrared-active. The lowest one's kinetic energy is 66% F and 31% Ba, and the highest one's 94% Li. With the field that a long polar wave brings, the highest frequency in any direction is 501 cm⁻¹, and that vibration's kinetic energy is 67% Li and 30% F."]}, "run_times": {"this_calculation": ["Our DFT code, r²SCAN DFPT Γ-point phonons, permittivity and Born charges with their ground state (5 atoms, 128 k-points, further k-points of its own for the field's response): 8 s on 4 vCPUs (AMD EPYC)."]}}